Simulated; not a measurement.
{"material": "amorphous SiO₂/largely crystalline HfO₂ with an oxide layer of 50% Eu and 50% Nb", "family": "dipole layers between amorphous silica and largely crystalline hafnia", "design": {"dopant": "Eu", "codopant": "Nb", "share": 50}, "added_cations_1e14_per_cm2": {"Eu": 3.63, "Nb": 3.63}, "method": "Learned potentials made this structure. NEP89 quenched the two films, and PET-MAD relaxed them, and then, with every mass set to 25 u, melted the middle of the stack at 5000 K, held it at 3200 K for 4.5 ps, cooled it to 1400 K in 9 ps and then to 100 K, and relaxed it. r²SCAN in VASP at 420 eV (PAW, Γ point, dipole correction) then relaxed it for up to 12 steps, towards 0.12 eV/Å. Atoms tagged 0 stayed where the potentials put them, and those tagged 2 moved as one body. A threshold shift is the vacuum step of a blank, which is the same stack with a layer of HfO₂, less this stack's. The learned potential is poor for open 4f shells, so it melted Y in place of Eu, and only the DFT relaxation tells the two apart. There Eu is trivalent, with its 4f electrons held in the core, so their levels are left out of the gap. Our DFT code has no PAW file of Eu, Gd or Yb with 4f in the core, so VASP calculated these cells. The undoped ones are our DFT code's.", "check_against_measurements": "This method missed its check: for six elements, differences between mean shifts were 0.32 V off, where 0.25 was allowed and predicting no change gives 0.44. That supports a large change's direction, and not its size. The other quantities are unchecked. No measured shift was compared for Eu. No measured shift was compared for Nb.", "limits": "There is no silicon channel, gate metal or fixed charge, and the layer was put at the interface by hand. The potentials have no explicit long-range electrostatics. PET-MAD's energies favour large dipoles more than r²SCAN's do, so it probably exaggerates differences between layers. The slab's free faces can set its gap. The melt's height is fixed by an assumed volume for each oxide, which the added thickness mostly repeats.", "note": "This is one small glass. Its step scatters from glass to glass by 0.6 to 1.2 V, depending on the layer, so only the mean of many is a prediction. A state's shares are of its weight inside VASP's PAW spheres, and another division would give other shares.", "zero_of_the_shifts": "The blank only adds HfO₂ to HfO₂, which should shift nothing, yet its vacuum step lies 0.26 ± 0.05 V from that of the stack with no layer, for an unknown cause. So the zero of these shifts is unsure by about that much, and those from the blank were mostly more negative than the measured ones. This layer's mean shift is negative from the blank and positive from the stack with no layer, so the calculation doesn't show which way it moves a threshold.", "threshold_shift_of_all_cells_V": {"mean": -0.213, "standard_error": 0.067, "cells": 127, "mean_from_the_stack_with_no_layer": 0.052}, "r2SCAN": {"vacuum_step_hafnia_less_silica_eV": -2.016, "slab_gap_eV": 3.066, "highest_filled_state_shares": {"Si": 0.01, "O": 0.94, "Hf": 0.0, "Nb": 0.0, "Eu": 0.05}, "lowest_empty_state_shares": {"Si": 0.01, "O": 0.16, "Hf": 0.03, "Nb": 0.77, "Eu": 0.04}, "threshold_shift_V": 0.769, "largest_force_left_eV_per_angstrom": 0.22, "dopants": {"Eu": {"effective_coordination_number": 5.23, "oxygen_bond_angstrom": 2.328, "share_of_its_oxygens_on_Si": 0.32, "share_of_its_oxygens_on_Hf": 0.42}, "Nb": {"effective_coordination_number": 4.22, "oxygen_bond_angstrom": 1.899, "share_of_its_oxygens_on_Si": 0.29, "share_of_its_oxygens_on_Hf": 0.29}}, "Si_O_Si_bridges": 43, "oxygens_on_one_Si": 10, "O_O_bonds": 0}, "structure_from_the_learned_potentials": {"cell_angstrom": [10.5, 10.5, 30.0], "elements": "Si O O O O O O Si O Si O O Si O Si Si O O O O O O O Si O Si Si Si O Si O O Si O Si O O O Si Si O O O O O O Si Si O O O O O O Si Si O O O O O Si Si O O O O Si O Si O Si Hf O O Hf O O Hf Hf Hf O O Hf O O Hf O O O O O O Hf Hf O O Hf O O O O O O O O Hf O O Hf O O Hf Hf O O Hf O O O O O O Hf O Hf O O O Hf O O O Hf Hf Hf Hf O O O O O Hf Hf O O O O O O O Nb Nb O O Eu O Nb Eu O Eu Eu O O Nb O O O", "tags": "111010101010111010011001010101100011111010010110000111001101001101000001211112221112221121212212111211121112221221221211222121111212212121212222111111111111111111111111", "positions_angstrom": [[7.559, 4.511, 12.257], [2.408, 10.414, 11.414], [0.584, 5.204, 14.542], [4.388, 4.452, 6.33], [2.72, 7.655, 11.784], [7.135, 4.186, 6.263], [2.992, 2.58, 11.893], [8.097, 5.47, 6.638], [7.258, 0.147, 12.395], [2.338, 1.19, 6.074], [6.481, 1.193, 10.055], [5.652, 2.505, 7.707], [5.821, 7.647, 9.874], [7.202, 6.801, 9.93], [10.439, 5.09, 13.038], [0.326, 8.301, 8.699], [8.494, 8.025, 12.332], [5.387, 7.601, 8.308], [7.51, 8.94, 7.241], [9.126, 9.521, 14.476], [3.992, 5.459, 12.756], [2.685, 3.723, 8.042], [7.8, 0.941, 7.832], [1.942, 3.65, 11.235], [9.202, 10.196, 5.686], [6.2, 0.088, 11.239], [0.176, 9.542, 6.017], [3.46, 6.254, 11.425], [9.549, 5.746, 5.938], [3.42, 1.165, 11.197], [0.936, 3.944, 12.434], [5.148, 8.707, 6.046], [6.307, 1.23, 8.479], [0.181, 9.492, 7.631], [1.866, 8.918, 11.177], [5.297, 7.828, 16.568], [9.691, 7.997, 9.852], [4.724, 6.699, 10.572], [7.332, 5.296, 9.354], [5.132, 10.328, 6.302], [4.877, 3.629, 15.082], [1.743, 5.409, 6.102], [5.978, 4.854, 8.544], [2.574, 5.075, 10.728], [0.517, 6.892, 7.909], [3.475, 1.599, 9.624], [6.714, 7.297, 15.912], [0.481, 6.482, 6.335], [0.49, 7.967, 5.549], [2.345, 2.781, 5.617], [3.814, 0.568, 5.757], [5.974, 9.108, 10.536], [1.668, 8.653, 9.577], [6.456, 3.488, 12.945], [2.765, 4.144, 6.472], [6.256, 7.944, 6.977], [7.665, 4.364, 10.642], [6.939, 8.231, 14.602], [8.501, 5.274, 8.214], [0.443, 8.865, 11.928], [6.557, 0.323, 5.639], [7.849, 10.387, 6.57], [8.516, 8.148, 13.968], [10.422, 6.307, 11.942], [1.267, 0.123, 5.445], [1.257, 2.868, 9.956], [5.297, 0.058, 7.928], [2.272, 2.344, 8.788], [1.971, 1.234, 7.658], [5.749, 4.013, 7.153], [7.004, 6.656, 6.358], [9.83, 7.774, 11.479], [9.821, 2.217, 24.12], [4.39, 3.821, 20.334], [6.956, 3.983, 20.908], [0.225, 5.72, 20.454], [9.355, 9.124, 18.822], [3.423, 3.966, 24.547], [1.98, 7.465, 23.025], [4.571, 5.714, 24.113], [2.768, 4.092, 19.101], [1.812, 2.191, 19.025], [4.429, 0.686, 20.256], [9.819, 5.717, 24.128], [5.821, 5.715, 22.528], [5.863, 0.464, 24.494], [0.324, 2.211, 20.429], [8.358, 0.766, 17.0], [8.671, 7.468, 24.555], [3.25, 0.554, 17.142], [8.674, 0.473, 24.555], [1.644, 3.983, 20.906], [8.672, 3.965, 24.55], [4.569, 9.212, 24.118], [0.218, 9.185, 20.455], [0.57, 9.21, 22.543], [6.515, 2.693, 18.67], [8.177, 4.033, 19.205], [2.362, 7.531, 17.17], [0.614, 3.968, 24.493], [6.903, 7.425, 20.787], [4.058, 9.111, 18.942], [9.678, 0.467, 20.513], [3.098, 9.213, 22.731], [9.646, 3.977, 20.64], [3.214, 9.134, 14.784], [2.877, 7.453, 19.235], [8.35, 2.218, 22.731], [0.614, 0.467, 24.493], [7.236, 7.467, 23.021], [0.367, 3.454, 16.549], [3.422, 7.465, 24.546], [9.821, 9.216, 24.13], [5.473, 5.727, 20.411], [8.349, 9.219, 22.744], [3.095, 5.715, 22.73], [8.262, 0.296, 18.984], [0.577, 2.216, 22.538], [3.52, 5.915, 15.177], [6.971, 0.553, 20.751], [0.569, 5.72, 22.541], [3.101, 2.214, 22.736], [5.863, 3.972, 24.493], [5.692, 2.245, 20.452], [3.423, 0.463, 24.549], [5.504, 9.215, 20.364], [1.675, 0.436, 20.907], [9.358, 5.733, 18.731], [4.12, 5.782, 18.786], [7.237, 0.468, 23.027], [1.542, 5.699, 18.925], [8.348, 5.718, 22.74], [5.862, 7.461, 24.489], [8.124, 7.475, 19.093], [7.234, 3.968, 23.021], [2.797, 0.29, 19.093], [4.569, 2.215, 24.126], [1.654, 7.434, 20.887], [5.823, 2.221, 22.543], [6.754, 5.594, 18.843], [0.613, 7.467, 24.503], [5.824, 9.211, 22.536], [1.985, 3.965, 23.02], [1.986, 0.464, 23.022], [6.804, 5.858, 12.806], [1.552, 9.196, 18.987], [9.594, 7.428, 20.627], [3.408, 3.672, 17.269], [4.772, 0.609, 11.84], [4.391, 7.436, 20.71], [6.856, 9.215, 18.898], [5.431, 4.904, 13.841], [9.245, 2.464, 16.568], [9.308, 2.284, 18.82], [8.984, 4.371, 12.977], [9.67, 5.702, 16.294], [8.872, 2.228, 14.838], [3.559, 7.6, 15.847], [5.536, 4.241, 17.121], [7.916, 7.244, 16.995], [7.583, 0.472, 14.453], [2.321, 3.827, 15.317], [6.315, 5.741, 15.509], [2.654, 1.794, 14.644], [3.673, 0.461, 15.347], [9.101, 6.799, 14.615], [5.451, 0.667, 15.178], [8.161, 4.003, 16.96]]}, "structure_after_r2SCAN": {"cell_angstrom": [10.5, 10.5, 30.0], "elements": "Si O O O O O O Si O Si O O Si O Si Si O O O O O O O Si O Si Si Si O Si O O Si O Si O O O Si Si O O O O O O Si Si O O O O O O Si Si O O O O O Si Si O O O O Si O Si O Si Hf O O Hf O O Hf Hf Hf O O Hf O O Hf O O O O O O Hf Hf O O Hf O O O O O O O O Hf O O Hf O O Hf Hf O O Hf O O O O O O Hf O Hf O O O Hf O O O Hf Hf Hf Hf O O O O O Hf Hf O O O O O O O Nb Nb O O Eu O Nb Eu O Eu Eu O O Nb O O O", "tags": "111010101010111010011001010101100011111010010110000111001101001101000001211112221112221121212212111211121112221221221211222121111212212121212222111111111111111111111111", "positions_angstrom": [[7.421, 4.533, 12.242], [2.314, 10.485, 11.437], [0.388, 5.414, 14.472], [4.388, 4.452, 6.33], [2.627, 7.716, 11.805], [7.135, 4.186, 6.263], [2.901, 2.67, 11.87], [8.097, 5.47, 6.638], [7.164, 0.135, 12.374], [2.338, 1.19, 6.074], [6.425, 1.182, 10.057], [5.652, 2.505, 7.707], [5.749, 7.639, 9.886], [7.138, 6.793, 9.967], [10.285, 5.191, 12.977], [0.326, 8.301, 8.699], [8.383, 8.14, 12.315], [5.387, 7.601, 8.308], [7.51, 8.94, 7.241], [8.856, 9.689, 14.508], [3.771, 5.496, 12.725], [2.685, 3.723, 8.042], [7.8, 0.941, 7.832], [1.821, 3.708, 11.197], [9.202, 10.196, 5.686], [6.091, 0.09, 11.23], [0.176, 9.542, 6.017], [3.314, 6.308, 11.376], [9.549, 5.746, 5.938], [3.339, 1.227, 11.223], [0.81, 4.028, 12.41], [5.148, 8.707, 6.046], [6.307, 1.23, 8.479], [0.181, 9.492, 7.631], [1.782, 8.984, 11.2], [4.925, 7.993, 16.456], [9.638, 8.068, 9.819], [4.605, 6.713, 10.545], [7.322, 5.301, 9.353], [5.132, 10.328, 6.302], [4.596, 3.664, 15.022], [1.743, 5.409, 6.102], [5.978, 4.854, 8.544], [2.406, 5.15, 10.672], [0.517, 6.892, 7.909], [3.458, 1.618, 9.646], [6.368, 7.467, 15.826], [0.481, 6.482, 6.335], [0.49, 7.967, 5.549], [2.345, 2.781, 5.617], [3.814, 0.568, 5.757], [5.84, 9.104, 10.557], [1.638, 8.67, 9.604], [6.339, 3.498, 12.948], [2.765, 4.144, 6.472], [6.256, 7.944, 6.977], [7.616, 4.351, 10.638], [6.669, 8.376, 14.51], [8.501, 5.274, 8.214], [0.345, 8.931, 11.929], [6.557, 0.323, 5.639], [7.849, 10.387, 6.57], [8.289, 8.316, 13.945], [10.262, 6.382, 11.873], [1.267, 0.123, 5.445], [1.203, 2.87, 9.922], [5.297, 0.058, 7.928], [2.272, 2.344, 8.788], [1.971, 1.234, 7.658], [5.749, 4.013, 7.153], [7.004, 6.656, 6.358], [9.71, 7.871, 11.452], [9.169, 2.435, 24.025], [3.804, 4.015, 20.188], [6.342, 4.194, 20.838], [-0.36, 5.94, 20.376], [8.758, 9.347, 18.78], [2.771, 4.184, 24.452], [1.328, 7.683, 22.93], [3.919, 5.932, 24.018], [2.173, 4.3, 18.975], [1.244, 2.398, 18.964], [3.838, 0.907, 20.124], [9.167, 5.934, 24.034], [5.169, 5.933, 22.433], [5.211, 0.682, 24.399], [-0.255, 2.425, 20.351], [7.881, 0.97, 16.98], [8.019, 7.686, 24.46], [2.674, 0.73, 17.063], [8.022, 0.691, 24.46], [1.06, 4.222, 20.805], [8.02, 4.183, 24.455], [3.918, 9.43, 24.024], [-0.383, 9.406, 20.365], [-0.082, 9.428, 22.448], [6.021, 2.852, 18.632], [7.625, 4.246, 19.182], [1.873, 7.668, 17.069], [-0.038, 4.186, 24.398], [6.278, 7.64, 20.716], [3.46, 9.314, 18.86], [9.081, 0.69, 20.433], [2.446, 9.431, 22.636], [9.062, 4.19, 20.617], [2.831, 9.203, 14.647], [2.28, 7.673, 19.146], [7.698, 2.436, 22.636], [-0.038, 0.684, 24.398], [6.584, 7.685, 22.927], [-0.034, 3.679, 16.521], [2.77, 7.682, 24.451], [9.169, 9.434, 24.036], [4.865, 5.954, 20.326], [7.697, 9.437, 22.649], [2.443, 5.933, 22.635], [7.671, 0.52, 18.93], [-0.075, 2.433, 22.443], [3.243, 5.97, 15.169], [6.356, 0.769, 20.702], [-0.083, 5.937, 22.447], [2.449, 2.432, 22.642], [5.212, 4.189, 24.399], [5.095, 2.453, 20.372], [2.771, 0.681, 24.455], [4.893, 9.439, 20.272], [1.064, 0.639, 20.82], [8.77, 5.946, 18.766], [3.513, 5.999, 18.727], [6.585, 0.686, 22.932], [0.917, 5.899, 18.789], [7.696, 5.936, 22.646], [5.21, 7.679, 24.394], [7.546, 7.701, 19.057], [6.582, 4.186, 22.927], [2.199, 0.489, 18.988], [3.917, 2.433, 24.031], [1.044, 7.632, 20.796], [5.171, 2.439, 22.448], [6.181, 5.807, 18.798], [-0.039, 7.685, 24.408], [5.172, 9.429, 22.442], [1.333, 4.182, 22.926], [1.334, 0.682, 22.928], [6.61, 5.883, 12.702], [0.958, 9.395, 18.895], [8.996, 7.657, 20.575], [2.923, 3.824, 17.208], [4.691, 0.662, 11.86], [3.783, 7.655, 20.616], [6.274, 9.442, 18.846], [5.242, 4.945, 13.784], [8.818, 2.689, 16.563], [8.779, 2.522, 18.798], [8.839, 4.475, 12.989], [9.481, 5.945, 16.37], [8.478, 2.448, 14.81], [3.158, 7.699, 15.776], [5.058, 4.451, 17.072], [7.501, 7.45, 16.978], [7.207, 0.616, 14.467], [1.986, 3.908, 15.147], [5.997, 5.908, 15.418], [2.277, 1.841, 14.428], [3.229, 0.531, 15.282], [8.828, 6.977, 14.651], [5.034, 0.73, 15.238], [7.741, 4.246, 16.966]]}, "run_times": ["melt and quench of 2 cells with the learned potential PET-MAD, 64 runs (168 atoms): 2,501 to 6,194 s each on 4 vCPUs (AMD EPYC, Intel Xeon).", "r²SCAN relaxation in VASP, 128 runs (168 atoms): 1,434 to 18,487 s each on 16 vCPUs (AMD EPYC, Intel Xeon).", "HSE06 single point in VASP, 4 runs (168 atoms): 1,682 to 2,807 s each on 16 vCPUs (AMD EPYC, Intel Xeon)."]}